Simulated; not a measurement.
{"formula": "Mg4In2Sn3", "space_group": "P-1", "property": "orbital make-up of the electronic states", "method": {"name": "r²SCAN, with Löwdin's projections of the states", "program": "our DFT code", "known_error": "In our tests on 61 crystals, our DFT code and VASP agreed within 0.05 eV on a centre and 1 point on a share nine times in ten, but another choice of orbitals often changes a share by 10 to 60% of itself, and typically moves a centre by 0.1 eV, or by 0.3 for an early metal's d and 0.7 for a metal's p."}, "notes": ["Our DFT code projects the states on free atoms' orbitals, made orthogonal by Löwdin's method, and our own script averages over energy, so counts and shares are approximate.", "A shell's centre is the mean energy of the middle 80% of its filled states, over all its element's atoms, and its marks are the means around their 10% and 90% points. Its count includes its share of the bonds, so a formally empty shell has one too.", "Energies are from the Fermi level, and states are counted down to −17 eV. A shell may have gaps between its marks, so its centre is a mean and needn't be a level. Weight in a distant band can pull a mark far out, and the centre too.", "Densities of states are of both spins, and are converged to about 5%, except beside narrow peaks and in dips. Those at the Fermi level are averaged over about 0.1 eV, so beside a steep edge they take in its tail.", "The rest of the states lies in shells that aren't named, such as most elements' outer s, or in no orbital, as between the atoms. Most metals' empty p shells aren't projected on, so their neighbours' counts and shares take in part of that weight.", "These states are calculated without spin–orbit coupling, which would split In 5p and Sn 5p.", "The remaining notes are on the crystal's structure and ground state.", "The crystal's structure is within 0.1 Å of space group C2/m.", "r²SCAN puts grey tin, the reference for Sn, about 0.1 eV per atom too far below white tin, the metal (against the real difference in Mehl et al., arXiv:2010.07168). So a metal's formation energy can be about 0.1 eV too high for each Sn atom, as our fit to measured intermetallics also finds, with a wide scatter. That changes its energy above the hull only where elemental Sn is a competing phase."], "structure": {"cell": {"a": 4.456, "b": 5.433, "c": 9.963, "alpha": 77.19, "beta": 89.87, "gamma": 65.85}, "sites": [["Mg", "2i", 0.0066, 0.986, 0.3338], ["Mg", "2i", 0.3359, 0.3277, 0.1108], ["In", "2i", 0.3348, 0.3318, 0.787], ["Sn", "1a", 0, 0, 0], ["Sn", "2i", 0.3323, 0.3347, 0.4301]], "relaxed_in": "r²SCAN", "starting_structure": "a calculated one from the Alexandria database"}, "values": {"filled_shells": {"In 5s": {"electrons_per_atom": 1.5, "centre_eV": -5.16, "lower_mark_eV": -8.7, "upper_mark_eV": -1.3}, "In 5p": {"electrons_per_atom": 2.6, "centre_eV": -3.18, "lower_mark_eV": -8.1, "upper_mark_eV": -0.6}, "Sn 5s": {"electrons_per_atom": 1.7, "centre_eV": -6.96, "lower_mark_eV": -9.6, "upper_mark_eV": -1.9}, "Sn 5p": {"electrons_per_atom": 3.1, "centre_eV": -3.06, "lower_mark_eV": -6.8, "upper_mark_eV": -0.6}}, "states_at_the_fermi_level_per_eV_per_atom": 0.38, "mean_states_per_eV_per_atom_in_ranges_from_the_fermi_level": {"−1.5 to 0 eV": 0.4, "−0.3 to 0 eV": 0.38, "0 to 0.3 eV": 0.4, "0 to 1.5 eV": 0.42}, "shares_at_the_fermi_level_percent": {"Sn 5p": 41, "In 5p": 23, "In 5s": 7, "Sn 5s": 6, "the rest": 23}, "states_at_the_fermi_level_per_eV_per_atom_of_its_element": {"In 5s": 0.12, "In 5p": 0.39, "Sn 5s": 0.072, "Sn 5p": 0.47}}, "ground_state": {"method": "r²SCAN", "program": "our DFT code", "energy_above_hull_meV_per_atom": 115, "magnetic_order": "none"}, "notes_on_the_results": {"notes": ["Within 1.5 eV of the Fermi level the density of states, per eV and atom and averaged over about 0.1 eV, is highest (0.47) at +1.10 eV. Within 1.5 eV of the Fermi level it is lowest (0.35) at −1.45 eV."]}, "run_times": {"this_property": ["Our DFT code, r²SCAN single point with density of states (9 atoms, 288 k-points, 1,568-point k-mesh for the density of states): 55 s on 16 vCPUs (AMD EPYC)."]}}